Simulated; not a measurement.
{"formula": "Cu2CdSiTeSe3", "space_group": "Cm", "property": "Pockels effect", "method": {"name": "r²SCAN perturbation theory for χ⁽²⁾, the Raman tensors, the Born charges and the vibrations at Γ, in a clamped cell at 0 K and at low optical frequency", "program": "The DFT code, with our own scripts for combining those by Veithen, Gonze and Ghosez's formula", "known_error": "The error of these figures isn't known, since our tests against measurement counted no such run."}, "notes": ["Copper's filled 3d levels lie too high in r²SCAN, which often makes the gap far too narrow, so the electrons' response may be several times too large.", "The values leave out spin–orbit coupling.", "The remaining notes are on the crystal's structure and ground state.", "r²SCAN puts Cu's and Ag's filled d levels too high, so such a compound's gap is typically 0.6 to 1.1 eV too narrow, and can close."], "caution": "Some of these results are doubtful; see the notes after them.", "structure": {"cell": {"a": 8.287, "b": 8.237, "c": 6.878, "beta": 126.03}, "sites": [["Cu", "4b", 0, 0.2373, 0], ["Cd", "2a", 0.4943, 0, 0.4776], ["Si", "2a", 0.9767, 0, 0.4798], ["Te", "2a", 0.3524, 0, 0.7599], ["Se", "2a", 0.8913, 0, 0.7448], ["Se", "4b", 0.3576, 0.2779, 0.2237]], "relaxed_in": "r²SCAN", "starting_structure": "a calculated one from the Open Quantum Materials Database"}, "values": {"largest_r_pm_per_V": null, "largest_n3r_pm_per_V": null, "largest_n3r_over_the_permittivity_along_the_field_pm_per_V": null}, "ground_state": {"method": "r²SCAN", "program": "dft", "energy_above_hull_meV_per_atom": 21, "magnetic_order": "none"}, "notes_on_the_results": {"notes": ["This run failed a check, so its figures are only in these notes, as calculated, and aren't given as values. In r²SCAN the least direct gap is only 0.69 eV, under our limit of 0.7 eV, below which a response of third order depends strongly on the gap, and may not be converged.", "The electrons' response keeps r²SCAN's own gap, which is about 0.7 eV on its k-mesh, though a mesh can miss the band edges. The cell is clamped, as above its acoustic resonances, so the part that a piezoelectric strain adds is left out.", "r in pm/V, with its electrons' and its ions' parts in brackets, and x along a, y along b and z normal to both: r₅₁ = −4.35 (−3.69, −0.65), r₁₃ = −3.59 (−3.78, +0.19), r₂₃ = +2.92 (+2.43, +0.49), r₄₂ = +2.42 (+2.30, +0.12), r₁₁ = −1.66 (−1.24, −0.42), r₅₃ = −1.19 (−0.95, −0.24), and the other independent entries are smaller.", "The largest coefficient for any polarisation of the light and direction of the field is 6.68 pm/V, for light polarised at θ = 52° from z and φ = 0° from x, and a field at θ = 59° from z and φ = 0° from x. The clamped permittivity along that field is 11.7.", "Of that coefficient, taken as positive, the electrons give +5.83 pm/V and the ions +0.85. The ions' largest parts come from the vibrations at 183 cm⁻¹ (+1.36 pm/V, with its kinetic energy 53% on Se, 28% on Cu and 16% on Te) and 46 cm⁻¹ (+0.29 pm/V, with 32% on Cd, 29% on Cu, 25% on Se and 14% on Te).", "The electrons' refractive index n at low frequency is 2.973 for light polarised along b; 3.018 at θ = 68° from z and φ = 180° from x; 3.064 at θ = 22° from z and φ = 0° from x (x lies along a, and z is normal to a and b). A field E changes the refractive index n by −n³rE/2.", "The product n³r reaches 190 pm/V, for about the same light and field as r.", "The ratio of n³r to the clamped permittivity along the field reaches 16.2 pm/V, for about the same light and field as r."]}, "run_times": {"this_property": ["r²SCAN DFPT Raman tensors and χ⁽²⁾ with their ground state (8 atoms, 4×4×4 k-mesh, 294-point k-mesh for the density and further k-points of its own for the field's response): 34 min on 16 vCPUs (Intel Xeon).", "r²SCAN DFPT Γ-point phonons, permittivity and Born charges with their ground state (8 atoms, 200 k-points, further k-points of its own for the field's response): 3.0 min on 16 vCPUs (AMD EPYC).", "Together these used 9.7 vCPU-hours."]}}